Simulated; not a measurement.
{"formula": "MgPd2Sb", "space_group": "Fm-3m", "property": "dilute substitutional solute", "of": {"solute": "Ni"}, "method": {"name": "r²SCAN supercell, relaxed in a fixed cell and corrected for its strain", "program": "dft", "known_error": "In pure non-magnetic metals, plain r²SCAN missed 22 measured heats of solution by 0.13 eV on average and up to 0.5, 32 changes of volume by 0.6 Å³ and up to 3.8, with transition metals' the worst, and 18 bindings with a vacancy by 0.07 eV and up to 0.2, and all three heats at saturation were 0.3 to 0.7 eV too high; no compound was checked."}, "notes": ["One atom of Ni took the place of one of Pd or Mg or Sb in a supercell of 64 atoms that repeats every 11.2 Å, and the atoms were relaxed in the fixed cell. Each of three unlike sites was calculated.", "The values leave out spin–orbit coupling."], "caution": "Some of these results are doubtful; see the notes after them.", "structure": {"cell": {"a": 6.49}, "sites": [["Mg", "4a", 0, 0, 0], ["Pd", "8c", 0.25, 0.25, 0.25], ["Sb", "4b", 0.5, 0.5, 0.5]], "relaxed_in": "r²SCAN", "starting_structure": "a calculated one from the Materials Cloud three-dimensional crystals database, as copied in the data set Massive Atomic Diversity"}, "values": {"replaces": "Pd", "heat_of_solution_from_its_element_eV": 0.41, "chemical_potential_of_the_replaced_atom_for_that_heat_from_its_element_eV": -0.49, "heat_of_solution_at_saturation_eV": 0.55, "change_of_volume_Å3_per_solute_atom": -4.8}, "ground_state": {"method": "r²SCAN", "program": "dft", "energy_above_hull_meV_per_atom": 31, "magnetic_order": "none"}, "notes_on_the_results": {"notes": ["Those differ slightly, which adds to the error of any difference between the runs, and can by itself fail a check.", "Its heat of solution on Pd is 0.41 eV, counted from ferromagnetic fcc Ni (space group Fm-3m). By these energies the host lies above a mixture of other phases, and so can't grow in equilibrium. The conditions that those would set stand in for its growth, with a chemical potential, counted from the element at 0 K, of −0.49 eV for Pd. The heat would be 0.52 eV on Mg and 1.02 eV on Sb. At saturation the heat on Pd is 0.55 eV, with chemical potentials, counted from the elements at 0 K, of −0.14 eV for Ni and −0.49 eV for Pd, in equilibrium with solid PdSb from the Materials Project and solid NiSb from the Materials Project. The higher the heat at saturation, the less dissolves. The host lies 31 meV per atom above its competing phases of other formulas, and is taken as level with them for the chemical potentials, which is a convention: setting them by the host and some of those phases could move a heat by many times that much.", "With the Ni on Pd, relaxing moves the nearest atoms: 4 Mg by 0.03 Å outwards; 4 Sb by 0.14 Å inwards; 6 Pd by 0.03 Å outwards. The Ni stays on the site, and as nearest neighbours has 4 Sb at 2.67 Å, 4 Mg at 2.84 Å and 6 Pd at 3.27 Å. By the cell's stress and the host's bulk modulus, each atom of Ni would shrink the crystal by 4.8 Å³, or 28% of a mean atom's volume. The Ni has next to no moment.", "On Mg the Ni would change the volume by −3.7 Å³, ends 0.66 Å off the site, has next to no moment, and has 8 Pd at 2.59 to 3.10 Å and 3 Sb at 2.70 Å. On Sb it would change the volume by −11.3 Å³, has a moment of 1.11 μB, and has 8 Pd at 2.66 to 2.69 Å and 6 Mg at 3.21 to 3.25 Å.", "No site between the atoms was calculated. Each cell was relaxed again after the Ni had been pushed 0.3 Å off its place, so that no symmetry could hold it. That lowered the cell's energy by 0.23 eV for the lone Ni on Mg and 0.07 eV for the lone Ni on Sb, and the results above are for those forms. A lower form may still have been missed. Zero-point motion and the entropy of vibrations are left out."]}, "run_times": {"this_property": ["Choice of a supercell: 3 s on 16 vCPUs (AMD EPYC).", "r²SCAN single point, 3 runs (4 atoms, 2,000 k-points): 9 to 13 s each on 4 vCPUs (Intel Xeon), summing to 33 s.", "r²SCAN single point, 9 runs (64 atoms): from 38 s (5×5×5 k-mesh) to 47 min (5×5×5 k-mesh, spin-polarised) on 16 vCPUs, summing to 68 min.", "r²SCAN relaxation in a fixed cell, 16 runs (64 atoms, 3×3×3 k-mesh): from 19 s (4 steps) to 27 min (spin-polarised, 13 steps) on 16 vCPUs, summing to 81 min.", "r²SCAN relaxation in a fixed cell, 2 runs (64 atoms, 3×3×3 k-mesh, spin-polarised, 3 steps): 7.6 to 10 min each on 16 vCPUs (Intel Xeon).", "r²SCAN single point, 2 runs (64 atoms, spin-polarised): 3.4 min (3×3×3 k-mesh) and 13 min (5×5×5 k-mesh) on 16 vCPUs (Intel Xeon).", "Together these used 49 vCPU-hours.", "Its runs, timed or not, include those on the perfect crystal, but not any shared ones behind its elements' energies and its competing phases."]}}